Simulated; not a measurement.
{"reaction": "[Ba(NEtMe)2]2 → 2 Ba(NEtMe)2", "what": "Splitting the dimer of bis(ethylmethylamido)barium, in the gas", "ligands": {"NEtMe": "ethylmethylamido"}, "about": "Each species is calculated as one uncharged molecule in vacuum, in its lowest form found, whatever its form in a real solid, liquid or vapour. Molecules are chosen to fill series, and some have never been made.", "series": ["Splitting the dimer of M(NEtMe)2, in the gas", "Splitting the dimer of BaZ2, in the gas"], "method": {"program": "The DFT code, in Gaussian basis sets, with all electrons and scalar relativity (X2C).", "structures": "Shapes, conformers and spins were searched with the learned potential OrbMol-v2. The lowest few of each spin were then relaxed in PBE0-D3(BJ), which also gave the harmonic vibrations. That used x2c-TZVPPall on C and H, and the energies' basis on other atoms.", "energies": "Single points on those structures, each with a search for lower electronic states, in x2c-TZVPPall (quadruple zeta from K on) with added diffuse functions, and with no counterpoise correction. Open shells are unrestricted, and so is a singlet where that lowers it. Each species has the spin that is lowest in ωB97M-V, which is the main method. ωB97M(2) is a double hybrid.", "thermal_terms": "An ideal gas at 1 bar, of rigid rotors with PBE0-D3(BJ)'s unscaled harmonic vibrations. The entropy of modes under about 100 cm⁻¹ is damped by Grimme's formula. Only one conformer counts, so entropies and free energies of floppy molecules are rough. All the methods share these terms, and the spin–orbit shift.", "charges_and_bond_orders": "Intrinsic charges and spin populations come from the DFT code's own form of intrinsic atomic orbitals, and bond orders are Wiberg–Mayer indices in similar orbitals.", "spin_orbit_coupling": "Its shift is that of self-consistent two-component PBE0, in a triple-zeta basis with spin–orbit core potentials on heavy atoms. A light degenerate radical has its first-order lowering instead, and a free F, Cl or Br atom has its hydride's shift plus that lowering (an atom's from the DFT code's built-in PBE atom)."}, "check_against_measurements": "This reaction counts as unchecked, as the check had too few cases like it. On 20 measured enthalpies of splitting dimers (halides of Li, Na, K, Al, Ga, In, Sn and Fe, and Al2Me6), ωB97M-V is off by a mean of 5 kJ/mol (3.1%), and passes the marks that were set beforehand.", "check_of_the_search": "Of 139 random reactions that were searched again, with 2.5 times the effort and other random starts, 0 of 263 species and 2 of 32 saddles came out over 4 kJ/mol lower. The largest fall in a barrier was 41 kJ/mol (13%). The reaction enthalpies moved by a mean of 0.1 kJ/mol (0.04%). That leaves out 1 whose repeat hadn't ended.", "products_less_reactants": {"enthalpy_at_298_K_kJ_per_mol": {"ωB97M-V": 220.1, "PBE0-D3(BJ)": 201.7, "r²SCAN-D4": 200.0, "ωB97M(2)": 218.5}, "agreement": "The 4 values agree on its sign. They span 20 kJ/mol, or 9% of ωB97M-V's.", "its_parts_kJ_per_mol": {"ωB97M-V electronic energy": 225.2, "spin–orbit shift": 0.0, "PBE0-D3(BJ) zero-point energy": -4.4, "heating to 298 K": -0.7}, "PBE0-D3(BJ)_entropy_at_298_K_J_per_mol_K": 214, "ωB97M-V_Gibbs_energy_at_1_bar_kJ_per_mol": {"298 K": 156, "500 K": 111, "700 K": 67}, "D3(BJ)_dispersion's_part_of_PBE0's_value_kJ_per_mol": 49.8}, "ceilings_on_the_rate": {"method": "A rough ceiling, as no path was searched: the equilibrium constant, times the rate at which the two products would rejoin if every collision of hard spheres 5 Å across did so, and at most kT/h. A barrier to rejoining, a change of spin or the need to line up makes the real rate lower, perhaps by powers of ten. It's the forward rate alone, in the high-pressure limit, so a small molecule at a reactor's pressure can be far slower, and a surface far faster. The rates aren't checked against measurements, and an error of 10 kJ/mol changes one 8-fold at 300 °C. The methods share their entropies, whose error can be tenfold too, and isn't in the spread.", "200 °C": {"log10_of_the_rate_per_s": {"ωB97M-V": -3.7, "PBE0-D3(BJ)": -1.7, "r²SCAN-D4": -1.5, "ωB97M(2)": -3.5}, "spread_across_methods_in_powers_of_ten": 2.2, "in_ωB97M-V": {"set_by": "the products' parting", "ΔH_kJ_per_mol": 217, "log10_of_the_prefactor_of_exp(−ΔH/RT)_per_s": 20.3}}, "300 °C": {"log10_of_the_rate_per_s": {"ωB97M-V": 0.5, "PBE0-D3(BJ)": 2.2, "r²SCAN-D4": 2.3, "ωB97M(2)": 0.6}, "spread_across_methods_in_powers_of_ten": 1.8, "in_ωB97M-V": {"set_by": "the products' parting", "ΔH_kJ_per_mol": 216, "log10_of_the_prefactor_of_exp(−ΔH/RT)_per_s": 20.2}}, "400 °C": {"log10_of_the_rate_per_s": {"ωB97M-V": 3.5, "PBE0-D3(BJ)": 4.9, "r²SCAN-D4": 5.0, "ωB97M(2)": 3.6}, "spread_across_methods_in_powers_of_ten": 1.6, "in_ωB97M-V": {"set_by": "the products' parting", "ΔH_kJ_per_mol": 214, "log10_of_the_prefactor_of_exp(−ΔH/RT)_per_s": 20.1}}}, "species": [{"species": "[Ba(NEtMe)2]2", "name": "bis(ethylmethylamido)barium dimer", "formula": "C12H32Ba2N4", "spin": "singlet", "starts_relaxed": {"by the learned potential": 112, "by DFT, until clearly higher": 4}, "in_PBE0-D3(BJ)": {"bonds_to_the_centre": [{"ligand": "NEtMe", "count": 1, "binds": "bridging", "distances_Å": {"Ba–N": [2.535, 3.014]}, "sum_of_those_bonds'_orders": 0.34, "ligand's_intrinsic_charge_e": -0.93}, {"ligand": "NEtMe", "count": 1, "binds": "bridging", "distances_Å": {"Ba–N": [2.543, 2.798]}, "sum_of_those_bonds'_orders": 0.36, "ligand's_intrinsic_charge_e": -0.92}, {"ligand": "NEtMe", "count": 1, "distances_Å": {"Ba–N": 2.453}, "bond_order": 0.29, "relaxed_force_constant_N_per_m": 115, "ligand's_intrinsic_charge_e": -0.95}, {"ligand": "NEtMe", "count": 1, "binds": "bridging", "distances_Å": {"Ba–N": [2.548, 2.783]}, "sum_of_those_bonds'_orders": 0.39, "ligand's_intrinsic_charge_e": -0.93}], "angles_degrees": {"N–Ba–N": [84, 86, 87]}, "distance_between_the_centres_Å": 3.625, "bond_order_between_the_centres": 0.0, "centre's_charge_e": {"intrinsic": 1.84, "Bader": 1.5}, "dipole_moment_D": 8.17, "highest_filled_level_eV": -4.15, "orbital_gap_eV": 3.17, "zero_point_energy_kJ_per_mol": 1134.7, "entropy_at_298_K_J_per_mol_K": 787, "strongest_harmonic_infrared_bands_[cm⁻¹,km/mol]": [[2811, 275], [2876, 488], [2890, 270], [2907, 250], [2933, 254]], "atoms_Å": "Ba 0.000 0.000 0.000; C 2.214 -2.527 0.105; C 1.094 -3.223 -0.646; N -0.094 -2.421 -0.742; C -1.162 -3.221 -1.255; H 3.114 -3.143 0.140; H 1.918 -2.328 1.141; H 2.495 -1.582 -0.372; H 1.482 -3.522 -1.647; H 0.888 -4.185 -0.141; H -0.964 -3.649 -2.273; H -1.383 -4.113 -0.644; H -2.096 -2.651 -1.328; C 3.916 0.119 -2.406; C 2.479 -0.222 -2.789; N 1.446 0.445 -2.044; C 1.414 1.857 -2.337; H 4.088 -0.096 -1.349; H 4.129 1.176 -2.574; H 4.628 -0.461 -2.997; H 2.362 -1.311 -2.658; H 2.386 -0.034 -3.884; H 2.332 2.401 -2.064; H 1.235 2.083 -3.405; H 0.594 2.348 -1.792; Ba -0.436 -1.097 -3.427; C -0.337 1.499 -6.231; C -1.279 0.385 -6.648; N -1.298 -0.667 -5.684; C -2.209 -1.698 -6.064; H -0.305 2.303 -6.969; H -0.653 1.936 -5.279; H 0.682 1.116 -6.108; H -0.977 0.024 -7.652; H -2.290 0.820 -6.799; H -1.948 -2.207 -7.012; H -3.255 -1.348 -6.187; H -2.251 -2.499 -5.302; C -3.382 1.295 -3.457; C -2.332 1.528 -2.372; N -1.948 0.363 -1.603; C -3.053 -0.125 -0.821; H -3.022 0.577 -4.202; H -4.316 0.920 -3.033; H -3.609 2.228 -3.979; H -1.436 1.943 -2.851; H -2.707 2.332 -1.708; H -3.825 -0.677 -1.383; H -3.591 0.681 -0.286; H -2.712 -0.841 -0.051"}}, {"species": "Ba(NEtMe)2", "name": "bis(ethylmethylamido)barium", "formula": "C6H16BaN2", "spin": "singlet", "starts_relaxed": {"by the learned potential": 32, "by DFT, until clearly higher": 3}, "in_PBE0-D3(BJ)": {"bonds_to_the_centre": [{"ligand": "NEtMe", "count": 2, "distances_Å": {"Ba–N": 2.411}, "bond_order": 0.36, "relaxed_force_constant_N_per_m": 130, "ligand's_intrinsic_charge_e": -0.95}], "angles_degrees": {"N–Ba–N": [115]}, "centre's_charge_e": {"intrinsic": 1.91, "Bader": 1.5}, "dipole_moment_D": 5.49, "highest_filled_level_eV": -4.54, "orbital_gap_eV": 3.41, "zero_point_energy_kJ_per_mol": 565.1, "entropy_at_298_K_J_per_mol_K": 501, "strongest_harmonic_infrared_bands_[cm⁻¹,km/mol]": [[1046, 124], [1240, 215], [2880, 565], [2905, 535], [2920, 137]], "atoms_Å": "Ba 0.000 0.000 0.000; C 1.481 2.168 2.294; C 0.673 1.224 3.168; N -0.025 0.241 2.398; C -0.774 -0.633 3.255; H 0.835 2.712 1.595; H 2.240 1.623 1.719; H 2.009 2.915 2.889; H -0.020 1.832 3.783; H 1.362 0.758 3.901; H -0.141 -1.190 3.970; H -1.525 -0.099 3.866; H -1.324 -1.383 2.673; C -0.992 -1.235 -3.111; C -1.242 -2.400 -2.168; N -0.884 -2.088 -0.818; C -1.135 -3.209 0.041; H 0.068 -0.954 -3.122; H -1.267 -1.482 -4.138; H -1.585 -0.358 -2.823; H -2.308 -2.690 -2.254; H -0.681 -3.276 -2.549; H -0.851 -2.985 1.077; H -2.199 -3.512 0.063; H -0.568 -4.112 -0.251"}}], "notes_on_the_results": {"remarks": ["The dimer is bridged by 3 NEtMe."]}, "run_times": ["search over shapes, conformers and spins, with the learned potential OrbMol-v2, 2 runs (25 to 50 atoms): 164 to 1,681 s each on 4 vCPUs (AMD EPYC).", "PBE0-D3(BJ) relaxations and vibrations, in the DFT code (50 atoms): 1,880 s on 32 vCPUs (AMD EPYC).", "single points in four functionals, with PBE0's charges and bond orders, in the DFT code (50 atoms): 442 s on 32 vCPUs (AMD EPYC).", "PBE0-D3(BJ) relaxations and vibrations, in the DFT code (25 atoms): 494 s on 16 vCPUs (AMD EPYC).", "single points in four functionals, with PBE0's charges and bond orders, in the DFT code (25 atoms): 135 s on 16 vCPUs (AMD EPYC).", "PBE0 single points without and with spin–orbit coupling, in the DFT code (50 atoms): 59 s on 16 vCPUs (AMD EPYC).", "PBE0 single points without and with spin–orbit coupling, in the DFT code (25 atoms): 21 s on 8 vCPUs (AMD EPYC)."]}